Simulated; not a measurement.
{"film": "amorphous In–Ga–Sn oxide (In:Ga:Sn = 1:1:1)", "defect": "an oxygen vacancy", "series": "Oxygen vacancies in amorphous In–Ga–Sn oxide (In:Ga:Sn = 1:1:1), from site to site", "method": "Plane-wave PAW DFT in our DFT code, at the one k-point (¼, ¼, ¼) and at the film's own fixed lattice. r²SCAN found the structures, with the middle of a smooth cutoff at 330 eV in the searches and then at 540 eV. HSE06, DD-PBE0 and HISS are single points at those structures, at 510 eV. DD-PBE0 has 1/ε∞ = 0.269 of exact exchange, by the film's calculated ε∞, and HISS is a double range-separated hybrid. An even number of electrons was relaxed without spin, and then tested for a lower magnetic state in r²SCAN, but in the hybrids only at saddles with a narrow gap. \"HSE06, relaxed\" is no single point, but has each structure converged again in HSE06. At each charge DFT relaxed starting structures about the site, and for a full shell that stayed there a learned potential proposed more. The lowest form at the site was taken, which needn't be the lowest in the cell. Where hops were searched, it then settled, step by step, into any lower minimum that it reaches with its electrons kept, either over less than 0.2 eV or, if that minimum is no hop away, by a way no higher than its lowest hop. Values are for the settled form unless they say otherwise. A vacancy lies at that O site of the perfect film which is left over when all O are matched to those by the least movement, so it can move while trapped electrons stay on some of the same metals. An ionised one often settles at another site, and its main level then includes that move. Annealing, which wasn't done, would let an ionised one find lower sites and the glass close up further about it, and so raise its levels. Where no other start held two electrons, some moved metals or an O by 1 to 3 Å to make room for them, and how fast such a form arises is unknown. A formation energy has the Fermi level at the conduction edge, counts O from ½O₂ and H from ½H₂ at rest, and has Kumagai and Oba's correction for a charge's images. A level (q/q′) is the Fermi level at which those charges tie. Levels are counted from the same method's conduction edge in the perfect cell, with its atoms at rest, so a negative one is in the gap and a positive one in the band. That edge is at Γ, from a 2×2×2 mesh. Electrons that spread over more than a quarter of the atoms are the band's, and give no value. Atoms' shares and charges, lengths and harmonic wavenumbers are r²SCAN's. A free energy adds the ideal gas and three modes for each atom that comes or goes, and no other change in the film's vibrations or edges. To see whether the glass itself had relaxed, each full shell's form was undone, with any missing O put back in the best of up to 25 holes. A form one hop away wasn't, and may include such a gain. It's the end of one of the lowest few hops, and others may end lower. A metal counts as bonded to O and to H within 2.65 and 2.45 Å for In, 2.35 and 2.2 Å for Ga and 2.6 and 2.35 Å for Sn. A bond to O is broken or made if it passes that by 0.15 Å on both sides. Coordinates are in Å from the O, the vacant site, the H or the middle of two H.", "film's_making": "The film is modelled by 6 cubic and periodic cells of 152 atoms, with no surface and no hydrogen of their own. They're fully oxidised (In at +3, Ga at +3, Sn at +4), so no cation dopes them, and they have no carriers. A learned potential cooled each from a melt, at 30 K/ps from 1,900 to 700 K, at no pressure. Its cations began mixed at random, and cells so small can't show whether they would separate. r²SCAN relaxed the cells to zero pressure, though a cube keeps a shear stress, mostly of 1 to 2 GPa, and aged them: it put a vacancy (neutral, and +2) or a proton at each O, or a hydride beside each metal atom, relaxed, undid that and relaxed again, and kept forms that were over 0.04 eV lower with no O–O or metal–metal bond. A wider search can still find lower ones. A sputtered or ALD film isn't made so, and its structure may differ.", "known_errors": "A random sample of defects was repeated, across some tens of amorphous oxides of In or Sn with various other cations. At the same structures, 34 r²SCAN levels differed in VASP by 0.03 eV, and 70 formation energies by 0.05 (root mean squares; 2 and 4% of the gap). From each method's conduction edge, 136 levels lay on average 0.53 eV higher in r²SCAN than in the RPA with G₀W₀'s edge, and 0.38 higher in HSE06 (20 and 14% of G₀W₀'s gap). DD-PBE0's and HISS's differed from the RPA's by 2 and 4% of it (root mean squares), though their gaps are 19 and 23% wider. None of those was a one-electron level, or that of a hydroxyl's own search. The following tests are of the same methods in amorphous In–Ga–Zn oxides, and not in this film. At 34 sites r²SCAN's search was repeated with twice the effort and another seed. Of their 60 forms, 49 kept their energy within 0.05 eV. Seven came out lower, by up to 0.4 eV (about 30% of r²SCAN's gap), and four higher, by up to 0.75. Forms in five compositions were relaxed again in cells eight times as large, in r²SCAN at the lower cutoff and with no new search. Some bare vacancies then gave their electrons to the band, and fell by 0.4 to 1.5 eV (30% of r²SCAN's gap or more), so the small cell can hold forms that a film wouldn't. They were all three neutral ones whose filled level lay within 0.3 eV of the conduction edge, three of 13 from there to 0.7, and seven of nine at +1 within 0.6, but none of 13 deeper forms. With electrons kept at the defect, 39 levels moved by 0.05 eV (root mean square; 4% of that gap), and 81 formation energies by 0.06, but 20 others, in which more than five atoms move over 0.5 Å, by 0.18 (15%). Where the ionised vacancy barely stays at its site, how far it settles depends on the search. ", "lab_check": "Nothing that this method gives for defects in this film has been checked against measurements. Against six measured amorphous oxides with Sn or Mg, HSE06's gaps were on average 31% too narrow, and HISS's and DD-PBE0's 12 and 15% off (root mean squares). What follows is of the same method in oxides of In, Ga and Zn alone. We found no measured thermodynamic level or formation energy of this defect in an amorphous film, so those and their trends with composition are unchecked. In crystalline ZnO, each method makes the vacancy deep, with no stable +1 charge, as is observed. Its filled level's depth there was 32% (1.0 eV) less than its absorption peak's energy in HSE06, which misses our bar of 0.8 eV, and 9 to 11% less in DD-PBE0 and HISS. With no bar set, 53 neutral vacancies' filled levels in amorphous InGaZnO₄ were compared with the mean optical depths of states in two sorts of transistor, which were put down to vacancies only by comparison with DFT. On average HSE06's were 17 and 31% too shallow, DD-PBE0's 36 and 13% too deep, and HISS's within 15%. HSE06's gap of amorphous InGaZnO₄ is 21% under measured ones, and DD-PBE0's and HISS's are 8 to 9% over.", "cell": {"atoms": "In19 Ga19 Sn19 O95", "side_Å": 12.4, "film's_density_g/cm³": 6.24}, "site": "cell 4, site 60 (InGaSn), an O that was chosen at random, apart from its cell's others", "that_O_in_the_perfect_film": {"its_metals_(and_how_many_O_each_has)": "Ga at 1.83 Å (4 O), Sn at 2.08 Å (6 O), In at 2.17 Å (5 O)", "Bader_charge_e": -1.32, "electron's_potential_energy_over_the_mean_at_O_eV": 0.47, "atoms_within_3.5_Å_xyz": "O 0.00 0.00 0.00; Ga 0.54 -1.75 -0.15; Sn -1.74 0.99 0.59; In 1.37 1.15 1.23; O -0.46 1.75 1.94; O -1.96 -0.44 2.02; O 2.86 0.38 0.00; O -1.05 -2.76 0.22; O 0.75 -2.10 -1.99; O -2.90 0.01 -0.78; O 2.08 -1.97 0.94; O 1.62 2.71 -0.20; O 1.80 0.45 -2.62; O -2.03 2.83 -0.24"}, "cell's_gap_eV": {"r²SCAN": 1.4, "HSE06": 2.44, "DD-PBE0": 3.32, "HISS": 3.42, "HSE06, relaxed": 2.53}, "calculated_static_permittivity_in_the_correction": 13.7, "charges": [{"charge": "+2", "starting_structures": "28", "film's_change": {"furthest_move": "O by 1.40 Å", "move_over_0.5_Å": "2 O, 1 Ga and 1 Sn", "bonds_broken": "1 In–O", "bonds_made": "1 In–O and 2 Ga–O"}, "atoms_within_3.5_Å_xyz": "O -0.33 1.80 0.57; In 1.53 1.45 1.30; O -1.68 -0.26 1.96; Ga 0.86 -2.49 -0.24; Sn -2.22 1.28 0.67; O 2.72 0.32 -0.01; O -1.00 -2.73 0.17; O -2.83 -0.02 -0.75; O 0.82 -2.12 -2.04; O 2.20 -2.12 0.96; O 1.81 0.48 -2.61; O 1.88 2.86 -0.25", "formation_energy_eV": {"r²SCAN": 1.87, "HSE06": 2.04, "DD-PBE0": 2.83, "HISS": 3.16, "HSE06, relaxed": 2.14}, "of_which_the_images'_correction_in_r²SCAN_eV": 0.36}, {"charge": "+1", "starting_structures": "5, of which 5 gave electrons to the conduction band", "no_form": "r²SCAN found none here, and the hybrids weren't tried."}, {"charge": "0", "starting_structures": "30, of which 7 gave electrons to the conduction band", "trapped_electrons": {"of_the_highest_filled_level": "Ga with 3 O has 25% (and gains 0.68 e), In with 4 O has 17% (and gains 0.45 e)", "closest_of_those_metals": "Ga–In at 2.62 Å, against 3.31 in the perfect film"}, "film's_change": {"furthest_move": "O by 1.17 Å", "move_over_0.5_Å": "2 O, 1 Sn and 1 In", "bonds_broken": "1 In–O", "bonds_made": "1 In–O and 1 Sn–O"}, "atoms_within_3.5_Å_xyz": "In 1.02 0.72 0.77; Ga 0.63 -1.72 -0.09; O -0.55 2.00 0.82; O -1.79 -0.20 1.98; Sn -2.41 1.36 0.68; O -2.80 -0.01 -0.77; O -1.02 -2.71 0.20; O 0.80 -2.15 -1.98; O 3.02 0.39 0.08; O 1.84 0.42 -2.53; O 1.79 2.62 -0.22; O 2.29 -2.12 0.96; O 1.43 0.52 3.03", "trapped_electrons'_Kohn–Sham_level_eV": {"r²SCAN": -0.46, "HSE06": -1.01, "DD-PBE0": -1.81, "HISS": -1.57, "HSE06, relaxed": -1.14}, "formation_energy_eV": {"r²SCAN": 3.29, "HSE06": 3.06, "DD-PBE0": 3.1, "HISS": 3.41, "HSE06, relaxed": 3.05}}], "level_(+2/0)_from_the_conduction_edge_eV": {"r²SCAN": 0.71, "HSE06": 0.51, "DD-PBE0": 0.13, "HISS": 0.12, "HSE06, relaxed": 0.45}, "stable_charge_at_the_conduction_edge,_before_any_hop": {"r²SCAN": "+2", "HSE06": "+2", "DD-PBE0": "+2", "HISS": "+2", "HSE06, relaxed": "+2"}, "those_methods_agree_on_it": true, "notes": ["At charge 0, r²SCAN's search found a way under 0.2 eV high on which it gives electrons to the conduction band."], "note_on_the_runs": "A run of rough relaxations has up to four, with the time of all and the steps of the longest.", "run_times": ["rough r²SCAN relaxations of a search, in our DFT code, 36 runs (151 to 152 atoms): 59 to 1,677 s each on 4 vCPUs (AMD EPYC, Intel Xeon).", "relaxations with a learned potential, and not DFT, 2 runs (151 atoms): 6 to 7 s each on one shared H100.", "r²SCAN relaxation and single point, in our DFT code, 3 runs (151 to 152 atoms): 377 to 672 s each on 8 vCPUs (Intel Xeon).", "single points in HSE06, DD-PBE0, HISS, with the search for lower states, in our DFT code, 3 runs (151 to 152 atoms): 40 to 45 s each on one H100.", "HSE06 relaxation and single point, in our DFT code, 3 runs (151 to 152 atoms): 22 to 26 s each on one H100.", "the molecule O₂ in each method, in our DFT code (2 atoms): 188 s on 8 vCPUs (Intel Xeon).", "r²SCAN force constants by finite differences, in our DFT code (152 atoms): 289 s on 8 vCPUs (Intel Xeon).", "single points in r²SCAN, HSE06, DD-PBE0, HISS, with the search for lower states, in our DFT code (152 atoms): 108 s on one H100.", "single points in HSE06, with the search for lower states, in our DFT code (152 atoms): 40 s on one H100."]}